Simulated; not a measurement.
{"formula": "TaNb3In2C2", "space_group": "P3m1", "property": "orbital make-up of the electronic states", "method": {"name": "r²SCAN, with Löwdin's projections of the states", "program": "our DFT code", "known_error": "In our tests on 61 crystals, our DFT code and VASP agreed within 0.05 eV on a centre and 1 point on a share nine times in ten, but another choice of orbitals often changes a share by 10 to 60% of itself, and typically moves a centre by 0.1 eV, or by 0.3 for an early metal's d and 0.7 for a metal's p."}, "notes": ["Our DFT code projects the states on free atoms' orbitals, made orthogonal by Löwdin's method, and our own script averages over energy, so counts and shares are approximate.", "A shell's centre is the mean energy of the middle 80% of its filled states, over all its element's atoms, and its marks are the means around their 10% and 90% points. Its count includes its share of the bonds, so a formally empty shell has one too.", "Energies are from the Fermi level, and states are counted down to −17 eV. A shell may have gaps between its marks, so its centre is a mean and needn't be a level. Weight in a distant band can pull a mark far out, and the centre too.", "Densities of states are of both spins, and are converged to about 5%, except beside narrow peaks and in dips. Those at the Fermi level are averaged over about 0.1 eV, so beside a steep edge they take in its tail.", "The rest of the states lies in shells that aren't named, such as most elements' outer s, or in no orbital, as between the atoms. Most metals' empty p shells aren't projected on, so their neighbours' counts and shares take in part of that weight.", "These states are calculated without spin–orbit coupling, which would split In 5p and Ta 5d."], "values": {"filled_shells": {"Ta 5d": {"electrons_per_atom": 3.9, "centre_eV": -3.45, "lower_mark_eV": null, "upper_mark_eV": -0.7}, "Nb 4d": {"electrons_per_atom": 4.1, "centre_eV": -3.16, "lower_mark_eV": -7.7, "upper_mark_eV": -0.6}, "In 5s": {"electrons_per_atom": 1.1, "centre_eV": -6.14, "lower_mark_eV": -9.0, "upper_mark_eV": -2.9}, "In 5p": {"electrons_per_atom": 2.2, "centre_eV": -3.44, "lower_mark_eV": -7.6, "upper_mark_eV": -1.4}, "C 2p": {"electrons_per_atom": 3.2, "centre_eV": -4.91, "lower_mark_eV": -6.3, "upper_mark_eV": -3.5}}, "states_at_the_fermi_level_per_eV_per_atom": 0.41, "mean_states_per_eV_per_atom_in_ranges_from_the_fermi_level": {"−1.5 to 0 eV": 0.36, "−0.3 to 0 eV": 0.47, "0 to 0.3 eV": 0.39, "0 to 1.5 eV": 0.56}, "shares_at_the_fermi_level_percent": {"Nb 4d": 65, "Ta 5d": 20, "In 5p": 8, "C 2p": 4, "the rest": 3}, "states_at_the_fermi_level_per_eV_per_atom_of_its_element": {"Ta 5d": 0.65, "Nb 4d": 0.72, "In 5s": 0.004, "In 5p": 0.14, "C 2p": 0.065}}, "structure": {"cell": {"a": 3.174, "c": 14.444}, "sites": [["Ta", "1a", 0, 0, 0], ["Nb", "1a", 0, 0, 0.334], ["Nb", "1b", "1/3", "2/3", 0.4995], ["Nb", "1b", "1/3", "2/3", 0.8349], ["In", "1a", 0, 0, 0.6673], ["In", "1b", "1/3", "2/3", 0.167], ["C", "1c", "2/3", "1/3", 0.4169], ["C", "1c", "2/3", "1/3", 0.9188]], "relaxed_in": "r²SCAN", "starting_structure": "a calculated one, made by putting other elements into a structure from the Materials Project or the Crystallography Open Database and relaxing it with the learned potential PET-OMat"}, "ground_state": {"method": "r²SCAN", "program": "our DFT code", "energy_above_hull_meV_per_atom": 14, "magnetic_order": "none"}, "notes_on_the_results": {"notes": ["Part of Ta 5d lies far down, among the s bands, which pull its lower mark down to −8.3 eV, so that isn't given as a value.", "Within 1.5 eV of the Fermi level the density of states, per eV and atom and averaged over about 0.1 eV, is highest (0.72) at +0.85 eV. Within 1.5 eV of the Fermi level it is lowest (0.24) at −0.55 eV."]}, "run_times": {"this_property": ["Our DFT code, r²SCAN single point with density of states (8 atoms, 507 k-points, 2,880-point k-mesh for the density of states): 25 s on 16 vCPUs (AMD EPYC)."]}}